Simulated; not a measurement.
{"formula": "C10H12O4", "space_group": "P2_1", "property": "electric field gradients and quadrupole couplings", "method": {"name": "r²SCAN+rVV10", "program": "dft", "known_error": "In our tests on 74 crystals, 83 quadrupole couplings of various elements lay typically 10% from the measured ones, and within 25% four times in five, though small ones can be far off."}, "notes": ["The gradients are for atoms at rest. Vzz is the tensor's principal value of largest size. A coupling is the size of eQVzz/h, for the isotope's tabulated quadrupole moment Q (Stone, IAEA, INDC(NDS)-0833, 2021). A site's number counts its element's sites in the structure's order.", "Our tests had no ²H. Where water or a CH₃, NH₃ or NH₄ group turns, a measured coupling is an average, and can be far smaller.", "The remaining notes are on the crystal's structure and ground state.", "In a crystal of molecules, the gap in r²SCAN+rVV10 was typically 35 to 45% narrower than by G₀W₀ in our tests."], "caution": "Some of these results are doubtful; see the notes after them.", "structure": {"cell": {"a": 5.272, "b": 10.737, "c": 8.146, "beta": 107.55}, "sites": [["C", "2a", 0.0625, 0, 0.0656], ["C", "2a", 0.1109, 0.2167, 0.6757], ["C", "2a", 0.162, 0.2254, 0.18], ["C", "2a", 0.1803, 0.052, 0.3889], ["C", "2a", 0.1985, 0.0879, 0.214], ["C", "2a", 0.3151, 0.1141, 0.7005], ["C", "2a", 0.3413, 0.958, 0.0799], ["C", "2a", 0.3499, 0.303, 0.3223], ["C", "2a", 0.37, 0.2614, 0.5026], ["C", "2a", 0.3864, 0.1209, 0.533], ["H", "2a", -0.0221, 0.0742, 0.3904], ["H", "2a", 0.0323, 0.5486, 0.0553], ["H", "2a", 0.0465, 0.7465, 0.8324], ["H", "2a", 0.0692, 0.4292, 0.91], ["H", "2a", 0.1914, 0.2477, 0.0565], ["H", "2a", 0.202, 0.9516, 0.4078], ["H", "2a", 0.2346, 0.0251, 0.7258], ["H", "2a", 0.2957, 0.4016, 0.3061], ["H", "2a", 0.4135, 0.5875, 0.4551], ["H", "2a", 0.4845, 0.1389, 0.812], ["H", "2a", 0.4621, 0.8066, 0.4045], ["H", "2a", 0.4486, 0.7965, 0.6891], ["O", "2a", 0.056, 0.7305, 0.2515], ["O", "2a", 0.1336, 0.2963, 0.5529], ["O", "2a", 0.4473, 0.8801, 0.0175], ["O", "2a", 0.4661, 0.0427, 0.2014]], "relaxed_in": "r²SCAN+rVV10", "starting_structure": "a measured one from the Crystallography Open Database"}, "values": {"sites": {"C1": {"Vzz_1e21_V_per_m2": 1.16, "asymmetry": 0.86}, "C2": {"Vzz_1e21_V_per_m2": -3.75, "asymmetry": 0.97}, "C3": {"Vzz_1e21_V_per_m2": -0.81, "asymmetry": 0.81}, "C4": {"Vzz_1e21_V_per_m2": -0.61, "asymmetry": 0.59}, "C5": {"Vzz_1e21_V_per_m2": 5.05, "asymmetry": 0.17}, "C6": {"Vzz_1e21_V_per_m2": 0.8, "asymmetry": 0.56}, "C7": {"Vzz_1e21_V_per_m2": 3.58, "asymmetry": 0.98}, "C8": {"Vzz_1e21_V_per_m2": 0.54, "asymmetry": 0.93}, "C9": {"Vzz_1e21_V_per_m2": 5.02, "asymmetry": 0.15}, "C10": {"Vzz_1e21_V_per_m2": -0.69, "asymmetry": 0.61}, "H1": {"Vzz_1e21_V_per_m2": 2.67, "asymmetry": 0.04, "isotope": "2H", "quadrupole_coupling_size_MHz": 0.184, "highest_NQR_line_MHz": 0.14}, "H2": {"Vzz_1e21_V_per_m2": 2.7, "asymmetry": 0.02, "isotope": "2H", "quadrupole_coupling_size_MHz": 0.187, "highest_NQR_line_MHz": 0.141}, "H3": {"Vzz_1e21_V_per_m2": 2.65, "asymmetry": 0.04, "isotope": "2H", "quadrupole_coupling_size_MHz": 0.183, "highest_NQR_line_MHz": 0.139}, "H4": {"Vzz_1e21_V_per_m2": 2.74, "asymmetry": 0.04, "isotope": "2H", "quadrupole_coupling_size_MHz": 0.19, "highest_NQR_line_MHz": 0.144}, "H5": {"Vzz_1e21_V_per_m2": 2.73, "asymmetry": 0.05, "isotope": "2H", "quadrupole_coupling_size_MHz": 0.188, "highest_NQR_line_MHz": 0.144}, "H6": {"Vzz_1e21_V_per_m2": 2.75, "asymmetry": 0.04, "isotope": "2H", "quadrupole_coupling_size_MHz": 0.19, "highest_NQR_line_MHz": 0.144}, "H7": {"Vzz_1e21_V_per_m2": 2.77, "asymmetry": 0.03, "isotope": "2H", "quadrupole_coupling_size_MHz": 0.191, "highest_NQR_line_MHz": 0.145}, "H8": {"Vzz_1e21_V_per_m2": 2.78, "asymmetry": 0.03, "isotope": "2H", "quadrupole_coupling_size_MHz": 0.192, "highest_NQR_line_MHz": 0.146}, "H9": {"Vzz_1e21_V_per_m2": 2.77, "asymmetry": 0.01, "isotope": "2H", "quadrupole_coupling_size_MHz": 0.191, "highest_NQR_line_MHz": 0.144}, "H10": {"Vzz_1e21_V_per_m2": 2.68, "asymmetry": 0.01, "isotope": "2H", "quadrupole_coupling_size_MHz": 0.185, "highest_NQR_line_MHz": 0.139}, "H11": {"Vzz_1e21_V_per_m2": 2.62, "asymmetry": 0.07, "isotope": "2H", "quadrupole_coupling_size_MHz": 0.181, "highest_NQR_line_MHz": 0.139}, "H12": {"Vzz_1e21_V_per_m2": 2.7, "asymmetry": 0.02, "isotope": "2H", "quadrupole_coupling_size_MHz": 0.186, "highest_NQR_line_MHz": 0.141}, "O1": {"Vzz_1e21_V_per_m2": -14.3, "asymmetry": 0.04, "Vzz_axis": "at 89° to its shortest bond (to C)", "isotope": "17O", "quadrupole_coupling_size_MHz": 8.87, "highest_NQR_line_MHz": 2.66}, "O2": {"Vzz_1e21_V_per_m2": 13.8, "asymmetry": 0.55, "Vzz_axis": "at 36° to its shortest bond (to C)", "isotope": "17O", "quadrupole_coupling_size_MHz": 8.57, "highest_NQR_line_MHz": 2.44}, "O3": {"Vzz_1e21_V_per_m2": -13.1, "asymmetry": 0.02, "Vzz_axis": "at 90° to its shortest bond (to C)", "isotope": "17O", "quadrupole_coupling_size_MHz": 8.1, "highest_NQR_line_MHz": 2.43}, "O4": {"Vzz_1e21_V_per_m2": 12.2, "asymmetry": 0.63, "Vzz_axis": "at 46° to its shortest bond (to C)", "isotope": "17O", "quadrupole_coupling_size_MHz": 7.52, "highest_NQR_line_MHz": 2.12}}}, "ground_state": {"method": "r²SCAN+rVV10", "program": "dft", "energy_above_hull_meV_per_atom": 176, "magnetic_order": "none"}, "notes_on_the_results": {"notes": ["By Löwdin's projections, O1's p orbital along the axis of Vzz holds 1.81 electrons, and the two across it 1.48 each on average; O2's p orbital along the axis of Vzz holds 1.29 electrons, and the two across it 1.70 each on average; O3's p orbital along the axis of Vzz holds 1.78 electrons, and the two across it 1.49 each on average. These counts move charge from anions to cations, so they compare only between sites with like neighbours, and to about 0.03 electron. In our tests such counts followed large changes of a gradient, but not always those of about 10%.", "Where the asymmetry is near 1, Vzz's sign and axis say little.", "The remaining notes are on the crystal's structure and ground state.", "Its volume ends 7% smaller than in the measured structure from which it began. The calculation leaves out thermal and zero-point expansion."]}, "run_times": {"this_property": ["r²SCAN+rVV10 single point with electric field gradients (52 atoms, 108 k-points): 42 s on 16 vCPUs (Intel Xeon).", "r²SCAN+rVV10 single point (52 atoms, 108 k-points): 45 s on 16 vCPUs (Intel Xeon).", "Together these used 23 vCPU-minutes."]}}